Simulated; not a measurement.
{"material": "amorphous Mg₂P₂O₇ on Si", "family": "amorphous insulators on silicon, germanium and other cubic channels", "design": {"channel": "Si", "host": "P", "guest": "Mg", "share": 0.5, "nitrogen": 0}, "what": "one periodic stack of amorphous Mg₂P₂O₇ and Si(001), with two interfaces", "formula": "Mg24O100P24Si88", "method": "A stack is periodic, with two abrupt interfaces on Si(001), and has no native oxide, interlayer, hydrogen or fixed charge. The insulator has just enough extra anions to take the electrons of the faces' cut bonds. The insulator was melted and quenched between the faces by the learned potential PET-MAD, with every mass set to 25 u, under restraints that keep the channel whole, its back bonds free of anions, the anions apart and the film unpolarised. Then r²SCAN relaxed it for up to about eight steps at one k-point, with the channel's inner planes held, and lined up the two sides by the potentials at their atoms. The insulator's edges are medians over 6 cells of the glass alone, which PET-MAD quenched and r²SCAN relaxed. They are from PBE0 with 1/ε∞ of exact exchange, in one snapshot of PET-MAD's zero-point and 300 K vibrations. The channel's edges are HSE06's at r²SCAN's lattice, with the valence edge raised as spin–orbit coupling raises r²SCAN's. The code is our DFT code, but for the channel's lattice and spin–orbit shift and the glass's ε∞, which are VASP's.", "check_against_measurements": {"summary": "This method failed its check, against internal photoemission from one group on 12 channels and photoemission from seven groups on silicon. Between channels, a change in the insulator's conduction edge over the channel's valence edge was 0.68 eV off (root mean square), where 0.5 was allowed and predicting no change gives 0.70. A change of insulator was 0.69 eV off for electrons, against 0.64, and 0.87 for holes, against 0.92. Without silica, both were about twice as far off as predicting no change. Against internal photoemission, the conduction edges of insulators other than silica lay 0.5 eV too low on silicon, on average, and 0.5 eV too high on germanium. Barriers for holes were 0.7 eV too high on average, and Al₂O₃'s and HfO₂'s on silicon 0.9 to 2.3 eV too high. Nine of the alloy channels weren't compared, SiGe among them. The channel's gap, which the barrier for electrons subtracts, is unchecked, as are the density, the permittivity and the bonds.", "properties": {}}, "caveats": ["The potential feels no long-range field, and it sets where the ions near the interface end up, and so the interface's dipole. Melting eight pairs again in r²SCAN moved their mean barriers by up to 0.7 eV, and the standard errors leave that out.", "A stack has a gap if r²SCAN gives it over 0.3 eV at its one k-point. The others are averaged in, and the mean is unsound if they are the majority.", "By our own rule, a cell is partly crystallised if its cations' strongest Bragg peak is over half a perfect crystal's. Glassy ones have 0.15 to 0.4 of it, and some lie between.", "The hybrid's gaps of these glasses can miss those of real films by about 2 eV either way. Silica's is 9.9 eV against a measured 8.9 (Afanas'ev and Stesmans, 2000)."], "against_photoemission": "This very pair wasn't compared. In the check's MgO on Si, the insulator's conduction edge over the channel's valence edge is 0.80 eV below one group's measured value, and the barrier for holes is 0.31 eV above what follows from that group's gap of the insulator. This design may miss by another amount.", "this_stack": {"electron_barrier_ev": null, "hole_barrier_ev": null, "r2scan_gap_at_one_k_point_ev": 0.111}, "mean_of_all_stacks": {"electron_barrier_ev": null, "hole_barrier_ev": null, "percent_with_a_gap": 30.0}, "partly_crystallised": false, "strongest_bragg_peak_of_the_cations": 0.208, "mean_atom_of_the_channel_faces": {"bonds_to_insulator_anions": 2.188, "bonds_to_insulator_cations": 0.0, "bonds_along_the_face": 0.0, "share_with_under_four_bonds": 0.0}, "largest_force_left_ev_angstrom": 0.101, "quench_ps": 15.0, "structure_from_learned_potential": {"lattice_angstrom": [[10.88, 0.0, 0.0], [0.0, 10.88, 0.0], [0.0, 0.0, 32.543]], "sites_fractional": [["Si", 0.0216, 0.0302, 0.4232], ["Si", 0.2411, 0.2296, 0.4219], ["Si", 0.9693, 0.4628, 0.4178], ["Si", 0.2894, 0.759, 0.4196], ["Si", 0.4766, 0.9794, 0.4134], ["Si", 0.7203, 0.3304, 0.4339], ["Si", 0.5387, 0.5199, 0.4205], ["Si", 0.7213, 0.7483, 0.4205], ["Si", 0.1299, 0.3727, 0.379], ["Si", 0.3678, 0.1232, 0.3751], ["Si", 0.1254, 0.8719, 0.3827], ["Si", 0.3884, 0.6229, 0.374], ["Si", 0.6232, 0.3726, 0.3726], ["Si", 0.8915, 0.1157, 0.3727], ["Si", 0.6256, 0.8792, 0.3738], ["Si", 0.8707, 0.6268, 0.3816], ["Si", 0.0043, 0.2538, 0.3343], ["Si", 0.2442, 0.9933, 0.3352], ["Si", 0.0, 0.7492, 0.3383], ["Si", 0.2509, 0.5013, 0.3359], ["Si", 0.4959, 0.2456, 0.3341], ["Si", 0.753, 0.0036, 0.3341], ["Si", 0.5025, 0.7521, 0.3325], ["Si", 0.7521, 0.5039, 0.335], ["Si", 0.125, 0.125, 0.2925], ["Si", 0.375, 0.375, 0.2925], ["Si", 0.125, 0.625, 0.2925], ["Si", 0.375, 0.875, 0.2925], ["Si", 0.625, 0.125, 0.2925], ["Si", 0.875, 0.375, 0.2925], ["Si", 0.625, 0.625, 0.2925], ["Si", 0.875, 0.875, 0.2925], ["Si", 0.0, 0.0, 0.2507], ["Si", 0.25, 0.25, 0.2507], ["Si", 0.0, 0.5, 0.2507], ["Si", 0.25, 0.75, 0.2507], ["Si", 0.5, 0.0, 0.2507], ["Si", 0.75, 0.25, 0.2507], ["Si", 0.5, 0.5, 0.2507], ["Si", 0.75, 0.75, 0.2507], ["Si", 0.125, 0.375, 0.2089], ["Si", 0.375, 0.125, 0.2089], ["Si", 0.125, 0.875, 0.2089], ["Si", 0.375, 0.625, 0.2089], ["Si", 0.625, 0.375, 0.2089], ["Si", 0.875, 0.125, 0.2089], ["Si", 0.625, 0.875, 0.2089], ["Si", 0.875, 0.625, 0.2089], ["Si", 0.0, 0.25, 0.1672], ["Si", 0.25, 0.0, 0.1672], ["Si", 0.0, 0.75, 0.1672], ["Si", 0.25, 0.5, 0.1672], ["Si", 0.5, 0.25, 0.1672], ["Si", 0.75, 0.0, 0.1672], ["Si", 0.5, 0.75, 0.1672], ["Si", 0.75, 0.5, 0.1672], ["Si", 0.125, 0.125, 0.1254], ["Si", 0.375, 0.375, 0.1254], ["Si", 0.125, 0.625, 0.1254], ["Si", 0.375, 0.875, 0.1254], ["Si", 0.625, 0.125, 0.1254], ["Si", 0.875, 0.375, 0.1254], ["Si", 0.625, 0.625, 0.1254], ["Si", 0.875, 0.875, 0.1254], ["Si", 0.0042, 0.9937, 0.0842], ["Si", 0.2512, 0.2526, 0.0816], ["Si", 0.9977, 0.5024, 0.083], ["Si", 0.2538, 0.7455, 0.0821], ["Si", 0.5051, 0.9952, 0.0832], ["Si", 0.7536, 0.2469, 0.0839], ["Si", 0.4975, 0.4969, 0.0817], ["Si", 0.7502, 0.7513, 0.0825], ["Si", 0.1256, 0.3852, 0.0403], ["Si", 0.3865, 0.1265, 0.0424], ["Si", 0.1309, 0.8761, 0.0409], ["Si", 0.3724, 0.6183, 0.0373], ["Si", 0.6269, 0.3676, 0.0422], ["Si", 0.8735, 0.1105, 0.0439], ["Si", 0.622, 0.8651, 0.0383], ["Si", 0.8732, 0.627, 0.04], ["Si", 0.0027, 0.2391, 0.0077], ["Si", 0.2909, 0.9752, 0.0027], ["Si", 0.0187, 0.7374, 0.9999], ["Si", 0.2218, 0.5267, 0.991], ["Si", 0.5313, 0.2231, 0.9971], ["Si", 0.7326, 0.0088, 0.9979], ["Si", 0.4931, 0.744, 0.993], ["Si", 0.7173, 0.5227, 0.0022], ["O", 0.1282, 0.1336, 0.4286], ["P", 0.617, 0.1143, 0.4856], ["Mg", 0.8288, 0.9917, 0.8256], ["O", 0.6004, 0.7003, 0.8599], ["Mg", 0.2012, 0.7827, 0.6078], ["O", 0.9936, 0.7348, 0.4721], ["O", 0.0977, 0.005, 0.8242], ["O", 0.172, 0.3168, 0.7033], ["P", 0.208, 0.6953, 0.8613], ["O", 0.4248, 0.5659, 0.5871], ["O", 0.9758, 0.7726, 0.742], ["O", 0.3246, 0.2829, 0.5677], ["O", 0.2867, 0.3945, 0.8608], ["O", 0.5338, 0.4767, 0.8953], ["Mg", 0.4781, 0.5623, 0.8441], ["O", 0.1589, 0.6191, 0.5944], ["O", 0.0792, 0.0738, 0.9154], ["O", 0.735, 0.1838, 0.5835], ["P", 0.8669, 0.1687, 0.745], ["O", 0.8667, 0.3559, 0.4305], ["O", 0.7431, 0.8302, 0.4628], ["O", 0.1191, 0.9539, 0.6992], ["P", 0.8527, 0.1269, 0.5979], ["O", 0.3363, 0.3401, 0.787], ["O", 0.1955, 0.8129, 0.8894], ["O", 0.3008, 0.4141, 0.6475], ["O", 0.1875, 0.5036, 0.7615], ["O", 0.7647, 0.7347, 0.9298], ["Mg", 0.6131, 0.6317, 0.918], ["O", 0.6183, 0.0108, 0.6583], ["Mg", 0.5644, 0.2376, 0.5797], ["O", 0.0743, 0.4208, 0.578], ["O", 0.7088, 0.4942, 0.7335], ["O", 0.3686, 0.4376, 0.7198], ["O", 0.2163, 0.9125, 0.5001], ["O", 0.26, 0.4805, 0.9469], ["O", 0.7684, 0.4679, 0.9563], ["P", 0.3617, 0.5819, 0.4866], ["P", 0.572, 0.8212, 0.8364], ["P", 0.7352, 0.8753, 0.5089], ["O", 0.9388, 0.132, 0.7051], ["O", 0.6794, 0.9079, 0.834], ["Mg", 0.7225, 0.3602, 0.7752], ["O", 0.2055, 0.7409, 0.8163], ["P", 0.8778, 0.2624, 0.8595], ["Mg", 0.3907, 0.3851, 0.9197], ["O", 0.4409, 0.1268, 0.6065], ["P", 0.3098, 0.1582, 0.591], ["O", 0.9244, 0.6031, 0.5947], ["O", 0.2759, 0.6743, 0.463], ["O", 0.7106, 0.0228, 0.5047], ["O", 0.9165, 0.4563, 0.6971], ["O", 0.7928, 0.9543, 0.9547], ["Mg", 0.3518, 0.833, 0.7902], ["O", 0.25, 0.7985, 0.7388], ["P", 0.885, 0.6661, 0.7524], ["P", 0.243, 0.9276, 0.545], ["O", 0.777, 0.7091, 0.7777], ["O", 0.8937, 0.2871, 0.9754], ["O", 0.6144, 0.6476, 0.4327], ["O", 0.4894, 0.7446, 0.943], ["O", 0.3143, 0.2639, 0.4616], ["O", 0.7539, 0.6013, 0.6672], ["P", 0.1746, 0.134, 0.941], ["Mg", 0.1231, 0.4307, 0.8902], ["O", 0.8007, 0.886, 0.6855], ["O", 0.122, 0.9005, 0.5682], ["P", 0.542, 0.4897, 0.5801], ["Mg", 0.2609, 0.4561, 0.592], ["O", 0.902, 0.8826, 0.8898], ["O", 0.5271, 0.7738, 0.793], ["O", 0.3405, 0.6542, 0.8711], ["O", 0.9878, 0.4499, 0.9313], ["P", 0.0426, 0.5546, 0.5777], ["O", 0.1118, 0.5997, 0.8691], ["O", 0.8541, 0.8661, 0.531], ["O", 0.3983, 0.5673, 0.7833], ["O", 0.478, 0.2855, 0.9582], ["O", 0.6355, 0.117, 0.9855], ["O", 0.2366, 0.187, 0.8326], ["O", 0.8305, 0.5843, 0.4987], ["P", 0.2413, 0.8776, 0.699], ["P", 0.8512, 0.8401, 0.9306], ["P", 0.8116, 0.5449, 0.7046], ["O", 0.9617, 0.992, 0.4646], ["P", 0.3339, 0.2909, 0.8336], ["O", 0.8792, 0.125, 0.861], ["O", 0.3396, 0.841, 0.5653], ["Mg", 0.0709, 0.9407, 0.8784], ["O", 0.5431, 0.1805, 0.5173], ["O", 0.6244, 0.8216, 0.5288], ["O", 0.6046, 0.4673, 0.8092], ["P", 0.9645, 0.613, 0.491], ["O", 0.6425, 0.4373, 0.4574], ["O", 0.8282, 0.0081, 0.6227], ["O", 0.6421, 0.5919, 0.5715], ["O", 0.2341, 0.2454, 0.9237], ["O", 0.6107, 0.6154, 0.9877], ["Mg", 0.7675, 0.6607, 0.6129], ["O", 0.3484, 0.967, 0.6963], ["O", 0.0454, 0.6038, 0.5303], ["O", 0.2394, 0.7898, 0.6627], ["O", 0.7332, 0.2075, 0.7404], ["O", 0.4581, 0.8825, 0.8555], ["P", 0.7228, 0.9247, 0.6497], ["O", 0.4211, 0.495, 0.4528], ["Mg", 0.6225, 0.6137, 0.7752], ["O", 0.1526, 0.1348, 0.7625], ["O", 0.1201, 0.6371, 0.9855], ["O", 0.8131, 0.3097, 0.9048], ["Mg", 0.3794, 0.8116, 0.903], ["O", 0.1118, 0.1619, 0.9843], ["P", 0.3221, 0.4687, 0.764], ["O", 0.573, 0.3938, 0.6117], ["O", 0.8742, 0.0435, 0.7695], ["O", 0.5353, 0.0408, 0.4561], ["Mg", 0.4564, 0.0795, 0.6685], ["O", 0.9975, 0.3289, 0.8575], ["O", 0.9709, 0.5708, 0.7731], ["Mg", 0.3824, 0.3282, 0.5111], ["O", 0.3874, 0.8698, 0.4298], ["O", 0.3828, 0.8625, 0.9954], ["Mg", 0.4918, 0.7364, 0.5596], ["O", 0.6907, 0.8224, 0.6197], ["O", 0.27, 0.0312, 0.955], ["Mg", 0.9407, 0.9401, 0.7192], ["Mg", 0.6116, 0.3609, 0.8572], ["O", 0.9311, 0.2794, 0.7656], ["O", 0.9666, 0.8079, 0.9586], ["O", 0.0225, 0.5109, 0.4622], ["Mg", 0.0238, 0.8836, 0.5066], ["O", 0.4706, 0.6493, 0.5054], ["O", 0.3815, 0.2301, 0.688], ["P", 0.3023, 0.3432, 0.6866], ["P", 0.8731, 0.383, 0.9406], ["Mg", 0.0342, 0.408, 0.7409], ["O", 0.7005, 0.1999, 0.4595], ["O", 0.3143, 0.0025, 0.7953], ["Mg", 0.6526, 0.553, 0.5075], ["O", 0.2869, 0.0657, 0.5522], ["O", 0.2123, 0.1452, 0.6223], ["O", 0.4605, 0.2533, 0.8463], ["O", 0.5382, 0.4193, 0.5376], ["P", 0.1974, 0.0731, 0.8007], ["Mg", 0.1273, 0.6825, 0.7659], ["O", 0.2924, 0.4968, 0.5144], ["O", 0.7709, 0.3057, 0.8326], ["Mg", 0.1279, 0.1373, 0.7033]]}, "structure_after_r2scan": {"lattice_angstrom": [[10.88, 0.0, 0.0], [0.0, 10.88, 0.0], [0.0, 0.0, 32.543]], "sites_fractional": [["Si", 0.0171, 0.0354, 0.4242], ["Si", 0.2391, 0.2302, 0.4209], ["Si", 0.9648, 0.4643, 0.4188], ["Si", 0.2858, 0.7627, 0.4183], ["Si", 0.4745, 0.98, 0.4136], ["Si", 0.7156, 0.3281, 0.433], ["Si", 0.5382, 0.5177, 0.4217], ["Si", 0.7167, 0.7477, 0.4205], ["Si", 0.1262, 0.3751, 0.3798], ["Si", 0.366, 0.1234, 0.375], ["Si", 0.1219, 0.8747, 0.3816], ["Si", 0.3856, 0.6247, 0.373], ["Si", 0.6201, 0.3729, 0.3712], ["Si", 0.8821, 0.1235, 0.3747], ["Si", 0.6244, 0.8811, 0.374], ["Si", 0.8682, 0.6285, 0.3824], ["Si", 0.0032, 0.2536, 0.3349], ["Si", 0.2444, 0.9934, 0.3348], ["Si", 0.9985, 0.7487, 0.3379], ["Si", 0.2494, 0.5002, 0.3357], ["Si", 0.4939, 0.2436, 0.3336], ["Si", 0.7531, 0.0039, 0.3342], ["Si", 0.5031, 0.7528, 0.3324], ["Si", 0.7525, 0.5046, 0.3351], ["Si", 0.125, 0.125, 0.2925], ["Si", 0.375, 0.375, 0.2925], ["Si", 0.125, 0.625, 0.2925], ["Si", 0.375, 0.875, 0.2925], ["Si", 0.625, 0.125, 0.2925], ["Si", 0.875, 0.375, 0.2925], ["Si", 0.625, 0.625, 0.2925], ["Si", 0.875, 0.875, 0.2925], ["Si", 0.0, 0.0, 0.2507], ["Si", 0.25, 0.25, 0.2507], ["Si", 0.0, 0.5, 0.2507], ["Si", 0.25, 0.75, 0.2507], ["Si", 0.5, 0.0, 0.2507], ["Si", 0.75, 0.25, 0.2507], ["Si", 0.5, 0.5, 0.2507], ["Si", 0.75, 0.75, 0.2507], ["Si", 0.125, 0.375, 0.2089], ["Si", 0.375, 0.125, 0.2089], ["Si", 0.125, 0.875, 0.2089], ["Si", 0.375, 0.625, 0.2089], ["Si", 0.625, 0.375, 0.2089], ["Si", 0.875, 0.125, 0.2089], ["Si", 0.625, 0.875, 0.2089], ["Si", 0.875, 0.625, 0.2089], ["Si", 0.0, 0.25, 0.1672], ["Si", 0.25, 0.0, 0.1672], ["Si", 0.0, 0.75, 0.1672], ["Si", 0.25, 0.5, 0.1672], ["Si", 0.5, 0.25, 0.1672], ["Si", 0.75, 0.0, 0.1672], ["Si", 0.5, 0.75, 0.1672], ["Si", 0.75, 0.5, 0.1672], ["Si", 0.125, 0.125, 0.1254], ["Si", 0.375, 0.375, 0.1254], ["Si", 0.125, 0.625, 0.1254], ["Si", 0.375, 0.875, 0.1254], ["Si", 0.625, 0.125, 0.1254], ["Si", 0.875, 0.375, 0.1254], ["Si", 0.625, 0.625, 0.1254], ["Si", 0.875, 0.875, 0.1254], ["Si", 0.003, 0.9955, 0.0847], ["Si", 0.2507, 0.2537, 0.0819], ["Si", 0.9995, 0.5006, 0.0827], ["Si", 0.253, 0.7482, 0.0829], ["Si", 0.5034, 0.9969, 0.0833], ["Si", 0.7501, 0.2493, 0.0847], ["Si", 0.4983, 0.4972, 0.0821], ["Si", 0.7498, 0.7513, 0.0828], ["Si", 0.1273, 0.3824, 0.0393], ["Si", 0.3864, 0.1313, 0.0431], ["Si", 0.1321, 0.8802, 0.0421], ["Si", 0.3726, 0.6213, 0.0398], ["Si", 0.6267, 0.3705, 0.042], ["Si", 0.8677, 0.1124, 0.0462], ["Si", 0.6215, 0.8678, 0.0396], ["Si", 0.8749, 0.629, 0.041], ["Si", 0.9962, 0.2371, 0.0093], ["Si", 0.2916, 0.9793, 0.0038], ["Si", 0.0215, 0.7405, 0.0019], ["Si", 0.2247, 0.5298, 0.9929], ["Si", 0.5295, 0.227, 0.9969], ["Si", 0.7306, 0.0127, 0.9989], ["Si", 0.4932, 0.7465, 0.9937], ["Si", 0.7177, 0.5288, 0.003], ["O", 0.1259, 0.1357, 0.4298], ["P", 0.6119, 0.1153, 0.4863], ["Mg", 0.8083, 0.0134, 0.824], ["O", 0.5953, 0.7231, 0.8635], ["Mg", 0.1811, 0.7868, 0.6074], ["O", 0.9813, 0.7351, 0.4683], ["O", 0.1156, 0.0035, 0.825], ["O", 0.1466, 0.3326, 0.7023], ["P", 0.2085, 0.6843, 0.8611], ["O", 0.4053, 0.5629, 0.5853], ["O", 0.9674, 0.7859, 0.7416], ["O", 0.3086, 0.2846, 0.5644], ["O", 0.3012, 0.3816, 0.8676], ["O", 0.5475, 0.4905, 0.8951], ["Mg", 0.4901, 0.5768, 0.8423], ["O", 0.1405, 0.6202, 0.5952], ["O", 0.0818, 0.0618, 0.9139], ["O", 0.7329, 0.1945, 0.5823], ["P", 0.8611, 0.1825, 0.7452], ["O", 0.8613, 0.3586, 0.4309], ["O", 0.7357, 0.834, 0.4618], ["O", 0.1185, 0.9688, 0.706], ["P", 0.8514, 0.1412, 0.5976], ["O", 0.3297, 0.3466, 0.791], ["O", 0.1928, 0.799, 0.8904], ["O", 0.2931, 0.4041, 0.6466], ["O", 0.185, 0.5084, 0.7623], ["O", 0.7664, 0.7394, 0.9357], ["Mg", 0.6193, 0.6441, 0.918], ["O", 0.6084, 0.0274, 0.6553], ["Mg", 0.5593, 0.2335, 0.5812], ["O", 0.0594, 0.425, 0.5735], ["O", 0.7032, 0.5032, 0.7312], ["O", 0.357, 0.4219, 0.7199], ["O", 0.21, 0.905, 0.4985], ["O", 0.2724, 0.4901, 0.9493], ["O", 0.7693, 0.4773, 0.9573], ["P", 0.3491, 0.5843, 0.4842], ["P", 0.5605, 0.8347, 0.8363], ["P", 0.7277, 0.8745, 0.5085], ["O", 0.9354, 0.1438, 0.7065], ["O", 0.6628, 0.9259, 0.8317], ["Mg", 0.7325, 0.3757, 0.775], ["O", 0.201, 0.7359, 0.8168], ["P", 0.8814, 0.2665, 0.8619], ["Mg", 0.4067, 0.4084, 0.9205], ["O", 0.4243, 0.1322, 0.6055], ["P", 0.2949, 0.1594, 0.5872], ["O", 0.9053, 0.5996, 0.593], ["O", 0.2625, 0.6741, 0.4594], ["O", 0.7048, 0.0226, 0.5052], ["O", 0.9085, 0.4715, 0.6938], ["O", 0.7958, 0.9606, 0.9566], ["Mg", 0.3418, 0.8362, 0.7889], ["O", 0.243, 0.7951, 0.7379], ["P", 0.8756, 0.6795, 0.7501], ["P", 0.2338, 0.9269, 0.5432], ["O", 0.766, 0.7207, 0.775], ["O", 0.8875, 0.2958, 0.9792], ["O", 0.6096, 0.6482, 0.4333], ["O", 0.4859, 0.7466, 0.9441], ["O", 0.3178, 0.2645, 0.4595], ["O", 0.7399, 0.6147, 0.6657], ["P", 0.1587, 0.1308, 0.9433], ["Mg", 0.1315, 0.4159, 0.8949], ["O", 0.787, 0.906, 0.6871], ["O", 0.1102, 0.9042, 0.5656], ["P", 0.5253, 0.4921, 0.5784], ["Mg", 0.2432, 0.4534, 0.5918], ["O", 0.9017, 0.8808, 0.892], ["O", 0.517, 0.7737, 0.7949], ["O", 0.3441, 0.6488, 0.8694], ["O", 0.9926, 0.4536, 0.9356], ["P", 0.0262, 0.5582, 0.5764], ["O", 0.1202, 0.5824, 0.8694], ["O", 0.8463, 0.8606, 0.5304], ["O", 0.4046, 0.5645, 0.7788], ["O", 0.4761, 0.2919, 0.9582], ["O", 0.6316, 0.1186, 0.9865], ["O", 0.2645, 0.1756, 0.8363], ["O", 0.8191, 0.5867, 0.4967], ["P", 0.2247, 0.8749, 0.6985], ["P", 0.854, 0.8442, 0.9334], ["P", 0.8028, 0.5582, 0.7021], ["O", 0.9588, 0.9941, 0.4655], ["P", 0.3489, 0.29, 0.836], ["O", 0.8711, 0.1292, 0.8635], ["O", 0.326, 0.8409, 0.5662], ["Mg", 0.0724, 0.9307, 0.8762], ["O", 0.5393, 0.182, 0.5181], ["O", 0.6156, 0.82, 0.5274], ["O", 0.616, 0.4849, 0.8095], ["P", 0.9533, 0.6166, 0.4898], ["O", 0.6357, 0.4363, 0.4565], ["O", 0.8262, 0.0273, 0.625], ["O", 0.6223, 0.5995, 0.5713], ["O", 0.1997, 0.2566, 0.9322], ["O", 0.6085, 0.6217, 0.9904], ["Mg", 0.7528, 0.6715, 0.6112], ["O", 0.343, 0.9416, 0.6878], ["O", 0.0303, 0.62, 0.5301], ["O", 0.1846, 0.789, 0.6641], ["O", 0.7265, 0.218, 0.7415], ["O", 0.4427, 0.8929, 0.8541], ["P", 0.7164, 0.9426, 0.6494], ["O", 0.4144, 0.4989, 0.4512], ["Mg", 0.6133, 0.6212, 0.7705], ["O", 0.1492, 0.1623, 0.7691], ["O", 0.123, 0.64, 0.9881], ["O", 0.8174, 0.3163, 0.9073], ["Mg", 0.3785, 0.8057, 0.9013], ["O", 0.0824, 0.1363, 0.9854], ["P", 0.318, 0.4676, 0.7639], ["O", 0.5593, 0.3953, 0.6091], ["O", 0.8716, 0.0598, 0.771], ["O", 0.5294, 0.0431, 0.4565], ["Mg", 0.4366, 0.0759, 0.6664], ["O", 0.0058, 0.3225, 0.8614], ["O", 0.9613, 0.5824, 0.7707], ["Mg", 0.3742, 0.3331, 0.5098], ["O", 0.385, 0.8702, 0.4299], ["O", 0.3854, 0.8673, 0.9982], ["Mg", 0.4763, 0.7383, 0.5576], ["O", 0.6922, 0.8399, 0.6188], ["O", 0.2669, 0.0408, 0.9577], ["Mg", 0.9333, 0.954, 0.7195], ["Mg", 0.6223, 0.3753, 0.8564], ["O", 0.9212, 0.2978, 0.7649], ["O", 0.97, 0.8143, 0.9615], ["O", 0.0148, 0.5092, 0.4641], ["Mg", 0.0168, 0.8792, 0.506], ["O", 0.4533, 0.6563, 0.5036], ["O", 0.3311, 0.2097, 0.6899], ["P", 0.2792, 0.3392, 0.6866], ["P", 0.8751, 0.39, 0.9431], ["Mg", 0.0244, 0.4236, 0.7389], ["O", 0.6954, 0.2009, 0.46], ["O", 0.3154, 0.0093, 0.7854], ["Mg", 0.6434, 0.5563, 0.5076], ["O", 0.2822, 0.0638, 0.5484], ["O", 0.192, 0.1429, 0.6159], ["O", 0.4817, 0.2622, 0.8432], ["O", 0.5264, 0.4271, 0.535], ["P", 0.2063, 0.0805, 0.8007], ["Mg", 0.1185, 0.6869, 0.7656], ["O", 0.2778, 0.4986, 0.5109], ["O", 0.7811, 0.319, 0.8342], ["Mg", 0.1268, 0.1493, 0.7099]]}, "definitions": "The barrier for holes is the channel's valence edge less the insulator's, and that for electrons is the insulator's conduction edge less the channel's. By our own rule, the glass's valence edge passes over one filled level for every 20 anions, which in oxides usually puts it 0.2 to 0.7 eV under the highest, and with nitrogen can put it further. Its conduction edge passes over up to as many empty levels that are spread over fewer than ten atoms.", "notes_on_the_results": {"why_null": "Most of this design's stacks have no gap, so charge can cross their interfaces and pin the line-up. The mean barriers are left null, as are those of each stack with no gap."}, "run_times": ["r²SCAN and HSE06 on the channel's crystal in our DFT code (8 atoms): 26 s on 16 vCPUs (Intel Xeon).", "melt, quench and vibrations of the glass with PET-MAD, 6 runs (121 atoms): 3,923 to 8,839 s each on 4 vCPUs (AMD EPYC).", "r²SCAN relaxation of the glass in our DFT code, 6 runs (121 atoms): 111 to 966 s each on 16 vCPUs (AMD EPYC, Intel Xeon).", "levels of the glass in our DFT code, once with HSE06 and twice with dielectric-dependent PBE0, 6 runs (121 atoms): 343 to 695 s each on 16 vCPUs (AMD EPYC, Intel Xeon).", "melt and quench of the insulator on the channel with PET-MAD, 10 runs (236 atoms): 563 to 3,127 s each on 16 vCPUs (AMD EPYC, Intel Xeon).", "r²SCAN relaxation of the stack in our DFT code, 10 runs (236 atoms): 130 to 416 s each on 16 vCPUs (AMD EPYC, Intel Xeon)."]}